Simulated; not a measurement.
{"formula": "Y3Pt8Ag", "space_group": "R3m", "property": "electric field gradients and quadrupole couplings", "method": {"name": "r²SCAN", "program": "dft", "known_error": "These runs use's own PAW data, which differ from the ground state's."}, "notes": ["The gradients are for atoms at rest. Vzz is the tensor's principal value of largest size. A site's number counts its element's sites in the structure's order.", "Spin–orbit coupling is left out, which can move the gradients at and beside Pt. In our tests it moved some heavy elements' by next to nothing, and Bi's in Bi₂Se₃ by over half."], "caution": "Some of these results are doubtful; see the notes after them.", "structure": {"cell": {"a": 5.366, "c": 26.394}, "sites": [["Y", "3a", 0, 0, 0], ["Y", "3a", 0, 0, 0.13], ["Y", "3a", 0, 0, 0.5182], ["Pt", "3a", 0, 0, 0.3198], ["Pt", "3a", 0, 0, 0.8199], ["Pt", "9b", 0.1665, 0.8335, 0.4042], ["Pt", "9b", 0.1682, 0.8318, 0.9026], ["Ag", "3a", 0, 0, 0.637]], "relaxed_in": "r²SCAN", "starting_structure": "a calculated one from the Alexandria database"}, "values": {"sites": {"Y1": {"Vzz_1e21_V_per_m2": 0.73, "asymmetry": 0.0}, "Y2": {"Vzz_1e21_V_per_m2": 0.92, "asymmetry": 0.0}, "Y3": {"Vzz_1e21_V_per_m2": 3.06, "asymmetry": 0.0}, "Pt1": {"Vzz_1e21_V_per_m2": -19.9, "asymmetry": 0.0, "Vzz_axis": "along c"}, "Pt2": {"Vzz_1e21_V_per_m2": -25.6, "asymmetry": 0.0, "Vzz_axis": "along c"}, "Pt3": {"Vzz_1e21_V_per_m2": -24.7, "asymmetry": 0.21, "Vzz_axis": "at 34° to its shortest bond (to Pt)"}, "Pt4": {"Vzz_1e21_V_per_m2": -25.0, "asymmetry": 0.15, "Vzz_axis": "at 34° to its shortest bond (to Pt)"}, "Ag": {"Vzz_1e21_V_per_m2": -0.64, "asymmetry": 0.0}}}, "ground_state": {"method": "r²SCAN", "program": "dft", "energy_above_hull_meV_per_atom": 2, "magnetic_order": "none"}, "notes_on_the_results": {"notes": ["By Löwdin's projections in the DFT code, Pt2's d orbitals hold 8.98 electrons, and dxy + dx²−y² − (dxz + dyz)/2 − dz² is +0.13, with z along the axis of Vzz; Pt3's d orbitals hold 9.00 electrons, and dxy + dx²−y² − (dxz + dyz)/2 − dz² is +0.12, with z along the axis of Vzz; Pt4's d orbitals hold 8.97 electrons, and dxy + dx²−y² − (dxz + dyz)/2 − dz² is +0.12, with z along the axis of Vzz. These counts move charge from anions to cations, so they compare only between sites with like neighbours, and to about 0.03 electron. A positive imbalance makes Vzz more positive, but uneven p orbitals, which aren't counted, often outweigh it.", "The gradient at Pt1, Pt2, Pt3 and Pt4 is what is left of large parts that cancel.", "At Y1, Y2, Y3 and Ag, a coarser mesh of k-points may change the gradient by up to a quarter, or by 0.04 × 10²¹ V/m² where it is small.", "We haven't compared a gradient at Pt1, Pt2, Pt3 and Pt4 with measurement, so the known error doesn't cover it."]}, "run_times": {"this_property": ["r²SCAN single point with electric field gradients (12 atoms, 864 k-points): 99 s on 4 vCPUs (Intel Xeon).", "r²SCAN single point with electric field gradients on a coarser k-mesh as a check (12 atoms, 500 k-points): 2.6 min on 4 vCPUs (Intel Xeon).", "r²SCAN single point (12 atoms, 500 k-points): 2.4 min on 4 vCPUs (Intel Xeon).", "Together these used 27 vCPU-minutes."]}}